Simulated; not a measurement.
{"formula": "Ba5Ga2Sn5", "space_group": "C2/m", "property": "electric field gradients and quadrupole couplings", "method": {"name": "r²SCAN", "program": "dft", "known_error": "In our tests on 74 crystals, 83 quadrupole couplings of various elements lay typically 10% from the measured ones, and within 25% four times in five, though small ones can be far off."}, "notes": ["The gradients are for atoms at rest. Vzz is the tensor's principal value of largest size. A coupling is the size of eQVzz/h, for the isotope's tabulated quadrupole moment Q (Stone, IAEA, INDC(NDS)-0833, 2021). A site's number counts its element's sites in the structure's order.", "Spin–orbit coupling is left out, which can move the gradients at and beside Sn. In our tests it moved some heavy elements' by next to nothing, and Bi's in Bi₂Se₃ by over half."], "caution": "Some of these results are doubtful; see the notes after them.", "values": {"sites": {"Ba1": {"Vzz_1e21_V_per_m2": 4.13, "asymmetry": 0.62, "isotope": "137Ba", "quadrupole_coupling_size_MHz": 23.6, "highest_NQR_line_MHz": 12.5}, "Ba2": {"Vzz_1e21_V_per_m2": 7.31, "asymmetry": 0.51, "isotope": "137Ba", "quadrupole_coupling_size_MHz": 41.7, "highest_NQR_line_MHz": 21.8}, "Ba3": {"Vzz_1e21_V_per_m2": -6.02, "asymmetry": 0.32, "isotope": "137Ba", "quadrupole_coupling_size_MHz": 34.4, "highest_NQR_line_MHz": 17.5}, "Ga": {"Vzz_1e21_V_per_m2": 6.44, "asymmetry": 0.04, "Vzz_axis": "at 88° to its shortest bond (to Sn)", "isotope": "69Ga", "quadrupole_coupling_size_MHz": 26.6, "highest_NQR_line_MHz": 13.3}, "Sn1": {"Vzz_1e21_V_per_m2": -28.1, "asymmetry": 0.76}, "Sn2": {"Vzz_1e21_V_per_m2": -9.61, "asymmetry": 0.11}, "Sn3": {"Vzz_1e21_V_per_m2": 16.6, "asymmetry": 0.97}}}, "structure": {"cell": {"a": 18.223, "b": 4.394, "c": 13.203, "beta": 124.64}, "sites": [["Ba", "2a", 0, 0, 0], ["Ba", "4i", 0.3109, 0, 0.4129], ["Ba", "4i", 0.3836, 0, 0.1941], ["Ga", "4i", 0.3792, 0, 0.7437], ["Sn", "2c", 0, 0, 0.5], ["Sn", "4i", 0.0766, 0, 0.3251], ["Sn", "4i", 0.3056, 0, 0.8703]], "relaxed_in": "r²SCAN", "starting_structure": "a calculated one from the Alexandria database"}, "ground_state": {"method": "r²SCAN", "program": "dft", "energy_above_hull_meV_per_atom": 97, "magnetic_order": "none"}, "notes_on_the_results": {"notes": ["By Löwdin's projections, Ga's p orbital along the axis of Vzz holds 0.72 electrons, and the two across it 0.75 each on average. These counts move charge from anions to cations, so they compare only between sites with like neighbours, and to about 0.03 electron. In our tests an imbalance of under 0.2 electron followed the gradient poorly.", "At Ba1, Ba2, Ba3, Sn1, Sn2 and Sn3, a coarser mesh of k-points may change the gradient by up to a quarter, or by 0.04 × 10²¹ V/m² where it is small.", "Where the asymmetry is near 1, Vzz's sign and axis say little."]}, "run_times": {"this_property": ["r²SCAN single point with electric field gradients, 2 runs (12 atoms): 18 s (450 k-points) and 18 s (240 k-points) on 16 vCPUs.", "r²SCAN single point (12 atoms, 240 k-points): 65 s on 16 vCPUs (Intel Xeon).", "Together these used 27 vCPU-minutes."]}}